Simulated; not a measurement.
{"formula": "Gd2CoSiI2", "space_group": "P3m1", "property": "Bader charges", "method": {"name": "r²SCAN+rVV10, with Bader's analysis of the density", "program": "our DFT code", "known_error": "In our tests on over 100 crystals, our DFT code's and VASP's mean charges of an element differed by 0.01 e in the median, and by about 0.3 e at most, in perchlorates, where our DFT code's match a calculation with all the electrons."}, "notes": ["A Bader charge is not an oxidation state: in a salt it's usually smaller, and in an alloy it also counts how the atoms share the space.", "Our own script averages the atoms' charges, and gives any maximum of the density on a bond between two like atoms of a non-metal or metalloid to those atoms.", "Electrons between the atoms, as in an electride, count as an atom's unless the density has a maximum there.", "The values leave out spin–orbit coupling.", "The remaining notes are on the crystal's structure and ground state.", "Without a U, r²SCAN+rVV10 can turn an insulating oxide or halide with moments into a metal.", "r²SCAN+rVV10 can give a metal moments that are too large, or that the real one lacks, and can choose the wrong order."], "caution": "The crystal's structure or ground state is in some doubt; see the notes after the results.", "structure": {"cell": {"a": 4.027, "c": 11.578}, "sites": [["Gd", "1a", 0, 0, 0], ["Gd", "1a", 0, 0, 0.3308], ["Co", "1b", "1/3", "2/3", 0.162], ["Si", "1c", "2/3", "1/3", 0.1688], ["I", "1b", "1/3", "2/3", 0.5156], ["I", "1c", "2/3", "1/3", 0.8158]], "relaxed_in": "r²SCAN+rVV10", "starting_structure": "a calculated one from the Open Quantum Materials Database"}, "values": {"mean_charges_e": {"Gd": 1.61, "Co": -0.99, "Si": -0.91, "I": -0.67}, "mean_basin_volumes_Å3": {"Gd": 18.1, "Co": 18.9, "Si": 21.1, "I": 43.2}}, "ground_state": {"method": "r²SCAN+rVV10", "program": "our DFT code", "energy_above_hull_meV_per_atom": 0, "magnetic_order": "ferrimagnetic", "kind_of_order_is_decided_in_this_method": false}, "notes_on_the_results": {"notes": ["The remaining notes are on the crystal's structure and ground state.", "The magnetic order is undecided, since the lowest states are too close to rank with confidence."]}, "run_times": {"this_property": ["Our DFT code, r²SCAN+rVV10 single point with Bader charges (6 atoms, 576 k-points, spin-polarised): 3.1 min on 16 vCPUs (Intel Xeon)."]}}